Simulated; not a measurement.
{"formula": "Ca2Ag3InSn4", "space_group": "P-4m2", "property": "Bader charges", "method": {"name": "r²SCAN, with Bader's analysis of the density", "program": "our DFT code", "known_error": "In our tests on over 100 crystals, our DFT code's and VASP's mean charges of an element differed by 0.01 e in the median, and by about 0.3 e at most, in perchlorates, where our DFT code's match a calculation with all the electrons."}, "notes": ["Sites are numbered by element in the order of the structure's list, and are given only where an element's atoms differ by 0.05 e or more.", "A Bader charge is not an oxidation state: in a salt it's usually smaller, and in an alloy it also counts how the atoms share the space.", "Our own script averages the atoms' charges, and gives any maximum of the density on a bond between two like atoms of a non-metal or metalloid to those atoms.", "Electrons between the atoms, as in an electride, count as an atom's unless the density has a maximum there.", "The values leave out spin–orbit coupling.", "The remaining notes are on the crystal's structure and ground state.", "r²SCAN puts grey tin, the reference for Sn, about 0.1 eV per atom too far below white tin, the metal (against the real difference in Mehl et al., arXiv:2010.07168). So a metal's formation energy can be about 0.1 eV too high for each Sn atom, as our fit to measured intermetallics also finds, with a wide scatter. That changes its energy above the hull only where elemental Sn is a competing phase."], "structure": {"cell": {"a": 4.492, "c": 12.418}, "sites": [["Ca", "2g", 0, 0.5, 0.2567], ["Ag", "1a", 0, 0, 0], ["Ag", "2g", 0, 0.5, 0.6411], ["In", "1b", 0.5, 0.5, 0], ["Sn", "1c", 0.5, 0.5, 0.5], ["Sn", "1d", 0, 0, 0.5], ["Sn", "2g", 0, 0.5, 0.855]], "relaxed_in": "r²SCAN", "starting_structure": "a guess, made by putting other elements into a known structure and scaling its cell"}, "values": {"mean_charges_e": {"Ca": 1.45, "Ag": -0.56, "In": 0.16, "Sn": -0.35}, "charges_of_unlike_sites_e": {"Ag1": -0.35, "Ag2": -0.66, "Sn1": -0.1, "Sn2": -0.12, "Sn3": -0.58}, "mean_basin_volumes_Å3": {"Ca": 16.3, "Ag": 25.0, "In": 24.4, "Sn": 29.7}}, "ground_state": {"method": "r²SCAN", "program": "our DFT code", "energy_above_hull_meV_per_atom": 38, "magnetic_order": "none"}, "run_times": {"this_property": ["Our DFT code, r²SCAN single point with Bader charges (10 atoms, 384 k-points): 48 s on 4 vCPUs (AMD EPYC)."]}}